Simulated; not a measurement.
{"material": "amorphous Ge₄₄Sb₅Te₂₈Se₂₃", "family": "selector and phase-change alloys", "design": {"base": "Ge", "second": "Se", "second_percent": 23, "third": "Te", "third_percent": 28, "fourth": "Sb", "fourth_percent": 5}, "nominal_atomic_percent": {"Ge": 44.0, "Sb": 5.0, "Se": 23.0, "Te": 28.0}, "method": "One cell of this glass, which learned potentials quenched from the melt and DFT then relaxed. One cell's values scatter about the glass's. The melts were cooled under a load, which was chosen to bring six trial glasses near their measured densities. So fast a quench leaves more disorder than a real glass has, and the composition may really crystallise or unmix. VASP then calculated the cells in r²SCAN+rVV10 at one k-point, without spin. A cell counts as relaxed if no force is over 0.15 eV/Å. A learned potential proposes how the ions follow a strain or a field, and directions in which it slides are pinned. That can leave one cell's modulus a fifth too high. The moduli are Voigt's averages, an upper bound. Neighbours are counted within 0.4 Å of the sum of their covalent radii but not across four-membered rings, and their means are over the atoms. The mean bond length averages each kind of bond's median. The formation energy is from the elements' crystals and molecules, whose runs had their own cutoff and k-meshes, with no correction. The electrons' responses are plain r²SCAN's. The spectrum is of independent electrons on a finer mesh, with the empty bands raised by HSE06's shift. Tauc's line is fitted where α is 100,000 to 400,000 per cm. The index is at 1550 nm, from that spectrum alone. The index leaves out the defects' absorption, below the Tauc gap or under 0.25 eV in r²SCAN. A nearly gapless cell's index can be a fifth from the others'.", "check_against_measurements": {"summary": "Against measurements on chalcogenide films and glasses, this method's mean error, and its root-mean-square error in a change, were: density 3% low and 4% (32 cases, and 1 with no value); Young's modulus 14% low and 20% (32 cases); index 7% high and 11% (18 cases); dielectric constant κ 4% high and 24% (8 cases, and 2 with no value); Tauc gap 22% low and 29% (27 cases). Over amorphous materials of all sorts, they were 1% high and 2% for 50 bond lengths, and 1% high and 13% for 53 coordination numbers. Between like materials the Tauc gap did no better than predicting no change. There were too few cases to judge dielectric constant κ. No formation energy or thermal conductivity was compared.", "properties": {"density": {"bar": "met", "least_change_taken_as_resolved": "10%"}, "Young's modulus": {"bar": "missed, with an error in a change of 20%, against a bar of 13% and 44% for predicting no change", "least_change_taken_as_resolved": "22%"}, "refractive index": {"bar": "missed, with an error in a change of 11%, against a bar of 3.5% and 22% for predicting no change", "least_change_taken_as_resolved": "13%"}, "mean bond length": {"bar": "missed, with an error in a change of 2.7% among films, against a bar of 2% and 22% for predicting no change", "least_change_taken_as_resolved": "4%"}, "mean coordination number": {"bar": "missed, with an error in a change of 13% (15% among films), against a bar of 10% and 69% for predicting no change", "least_change_taken_as_resolved": "17%"}}, "failed": {"Tauc gap, between like materials": "an error in a change of 29%, against a bar of 9% and 24% for predicting no change"}}, "atoms_in_the_cell": {"Ge": 44, "Sb": 6, "Se": 23, "Te": 28}, "density_g_per_cm3": 5.226, "youngs_modulus_gpa": 24.961, "mean_coordination": 2.911, "mean_bond_length_angstrom": 2.63, "formation_energy_ev_per_atom": -0.008, "bulk_modulus_gpa": 20.355, "shear_modulus_gpa": 9.633, "failures": [], "structure_from_the_learned_potential": {"cubic_cell_side_angstrom": 14.311, "positions_angstrom": {"Ge": [[3.599, 9.221, 4.982], [3.344, 13.795, 0.238], [5.653, 8.618, 6.411], [12.181, 7.227, 10.124], [2.394, 7.022, 4.502], [1.254, 3.735, 10.984], [2.682, 5.036, 12.495], [8.817, 9.297, 8.703], [6.952, 4.223, 12.268], [13.5, 6.684, 12.234], [2.862, 11.404, 13.457], [14.23, 12.519, 5.07], [1.978, 8.03, 1.199], [3.68, 0.213, 12.105], [9.084, 2.052, 3.266], [4.433, 13.126, 7.517], [2.289, 2.806, 1.295], [2.015, 4.992, 5.974], [2.095, 8.746, 8.033], [13.729, 6.183, 8.379], [13.971, 9.938, 4.587], [8.677, 5.852, 1.736], [7.929, 13.84, 8.244], [10.832, 0.954, 6.931], [7.443, 10.488, 6.9], [1.841, 1.349, 10.73], [1.078, 12.887, 9.245], [9.215, 7.685, 12.226], [11.232, 11.728, 3.518], [10.709, 0.071, 1.594], [5.472, 10.307, 1.395], [10.603, 11.199, 14.103], [0.23, 10.772, 10.64], [1.111, 6.312, 13.837], [8.894, 7.3, 5.198], [11.188, 3.004, 0.194], [0.155, 1.306, 6.932], [10.062, 5.117, 14.027], [7.974, 5.777, 8.708], [3.641, 13.057, 3.96], [7.169, 0.907, 5.204], [10.071, 9.744, 10.856], [6.92, 7.878, 1.667], [14.065, 12.277, 0.891]], "Sb": [[13.566, 2.238, 13.533], [4.369, 3.465, 2.852], [6.732, 2.077, 13.907], [12.42, 4.554, 6.674], [6.845, 10.681, 12.535], [4.526, 6.595, 11.292]], "Se": [[0.034, 3.969, 5.051], [3.684, 3.162, 13.641], [0.185, 7.899, 6.875], [12.367, 9.697, 9.88], [5.452, 12.421, 5.334], [1.284, 0.628, 1.046], [3.459, 12.236, 11.269], [12.164, 13.293, 13.979], [9.406, 11.884, 11.883], [7.59, 3.753, 2.206], [8.371, 9.205, 14.161], [12.718, 2.54, 8.301], [14.3, 14.244, 11.047], [6.173, 6.235, 13.319], [12.471, 13.76, 3.761], [7.299, 7.85, 9.941], [6.24, 12.38, 0.084], [1.747, 14.175, 4.881], [4.036, 7.393, 7.845], [4.34, 9.399, 13.659], [2.25, 1.14, 8.385], [1.76, 8.906, 10.358], [2.514, 10.641, 6.69]], "Te": [[12.987, 4.15, 11.404], [8.911, 13.209, 5.903], [0.214, 7.228, 3.11], [13.255, 13.149, 7.505], [9.009, 2.918, 5.851], [6.439, 11.806, 9.063], [5.994, 1.173, 7.688], [10.282, 7.387, 7.523], [11.585, 2.946, 2.744], [1.79, 5.025, 8.771], [0.116, 4.372, 1.049], [4.942, 0.366, 2.31], [9.424, 4.512, 11.476], [0.388, 10.258, 13.319], [9.868, 0.634, 9.443], [2.956, 10.804, 2.73], [11.405, 10.206, 5.575], [11.604, 7.23, 14.0], [12.759, 10.201, 2.071], [5.564, 4.275, 10.008], [6.69, 6.111, 6.096], [9.481, 1.182, 13.619], [4.001, 6.462, 2.442], [6.174, 0.619, 11.484], [9.103, 12.188, 2.019], [10.527, 6.044, 3.622], [3.756, 3.08, 5.525], [7.816, 9.267, 3.846]]}}, "structure_relaxed_by_dft": {"cubic_cell_side_angstrom": 14.358, "positions_angstrom": {"Ge": [[3.744, 9.505, 4.978], [3.335, 13.612, 0.451], [5.584, 8.643, 6.56], [12.235, 7.333, 10.302], [2.565, 7.227, 4.719], [1.331, 3.708, 10.956], [2.693, 4.996, 12.575], [8.756, 9.327, 8.62], [6.952, 4.165, 12.346], [13.637, 6.799, 12.418], [2.835, 11.395, 13.253], [14.284, 12.624, 5.062], [2.063, 8.053, 1.278], [3.683, 0.099, 12.214], [9.013, 2.0, 3.347], [4.424, 13.169, 7.542], [2.326, 2.765, 1.42], [1.986, 5.013, 5.989], [2.183, 8.812, 8.143], [13.743, 6.31, 8.446], [14.184, 10.01, 4.506], [8.571, 5.848, 1.784], [8.01, 13.82, 8.268], [10.807, 1.005, 6.813], [7.378, 10.47, 6.814], [1.894, 1.285, 10.807], [1.049, 13.014, 9.191], [9.506, 7.75, 11.979], [11.361, 11.673, 3.413], [10.849, 14.286, 1.382], [5.232, 10.299, 1.381], [10.522, 11.061, 13.931], [0.185, 10.864, 10.587], [1.205, 6.271, 14.006], [8.877, 7.25, 5.206], [11.119, 3.021, 0.233], [0.087, 1.362, 7.01], [10.058, 5.191, 14.141], [7.971, 5.728, 8.818], [3.648, 13.342, 3.957], [7.189, 0.924, 5.264], [10.092, 9.928, 10.688], [6.876, 8.013, 1.729], [14.152, 12.292, 0.66]], "Sb": [[13.56, 2.293, 13.678], [4.412, 3.449, 3.056], [6.742, 1.922, 13.877], [12.403, 4.578, 6.828], [6.684, 10.595, 12.535], [4.551, 6.618, 11.495]], "Se": [[14.283, 4.037, 5.131], [3.667, 3.133, 13.753], [0.26, 7.986, 6.932], [12.409, 9.753, 9.719], [5.417, 12.461, 5.306], [1.284, 0.629, 1.176], [3.432, 12.263, 11.054], [12.177, 13.235, 13.831], [9.367, 11.976, 11.788], [7.58, 3.649, 2.115], [8.355, 9.103, 13.936], [12.795, 2.582, 8.466], [14.324, 14.285, 11.09], [6.201, 6.145, 13.478], [12.505, 13.777, 3.677], [7.456, 7.818, 10.13], [6.174, 12.281, 0.088], [1.737, 14.332, 5.042], [4.169, 7.508, 8.213], [4.298, 9.327, 13.555], [2.208, 1.145, 8.429], [1.671, 8.926, 10.433], [2.615, 10.739, 6.877]], "Te": [[13.153, 4.211, 11.551], [9.002, 13.273, 5.895], [0.403, 7.166, 3.254], [13.202, 13.243, 7.467], [8.953, 3.019, 5.871], [6.415, 11.787, 8.989], [6.057, 1.134, 7.79], [10.288, 7.421, 7.505], [11.541, 2.805, 2.773], [1.747, 5.112, 8.738], [0.138, 4.358, 1.188], [5.079, 0.618, 2.364], [9.425, 4.598, 11.573], [0.332, 10.214, 13.197], [9.966, 0.699, 9.378], [2.835, 11.403, 2.377], [11.6, 10.153, 5.483], [11.701, 7.21, 14.208], [12.982, 10.196, 1.985], [5.547, 4.297, 10.098], [6.639, 6.176, 6.181], [9.497, 1.166, 13.52], [4.139, 6.686, 2.561], [6.195, 0.593, 11.421], [9.191, 12.107, 1.908], [10.46, 5.88, 3.641], [3.702, 3.041, 5.728], [7.932, 9.297, 3.847]]}}, "run_times": ["melt and quench on a learned NEP in LAMMPS, and an anneal on PET-MAD-S 1.6, 6 runs (99 to 101 atoms): 930 to 1,014 s each on 4 vCPUs (AMD EPYC).", "r²SCAN+rVV10 relaxation in VASP, 6 runs (99 to 101 atoms): 534 to 1,205 s each on 16 vCPUs (AMD EPYC, Intel Xeon).", "r²SCAN response to a field in VASP, 3 runs (99 to 101 atoms): 1,442 to 3,630 s each on 16 vCPUs (AMD EPYC, Intel Xeon).", "r²SCAN+rVV10 force constants in VASP, 3 runs (99 to 101 atoms): 473 to 564 s each on 16 vCPUs (AMD EPYC, Intel Xeon).", "r²SCAN+rVV10 elastic constants in VASP, 6 runs (99 to 101 atoms): 706 to 1,185 s each on 16 vCPUs (AMD EPYC, Intel Xeon).", "HSE06 levels in VASP, 4 runs (99 to 101 atoms): 168 to 199 s each on 16 vCPUs (AMD EPYC, Intel Xeon).", "r²SCAN optical spectrum in VASP, 4 runs (99 to 101 atoms): 345 to 624 s each on 16 vCPUs (AMD EPYC, Intel Xeon).", "r²SCAN response to a field in VASP, with no result: 77 s on 16 vCPUs (Intel Xeon)."]}